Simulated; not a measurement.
{"material": "amorphous Al₆₉B₂₁Li₅Si₅ oxide", "family": "silicate glasses and oxynitrides", "design": {"base": "Al", "second": "Si", "second_percent": 5, "third": "B", "third_percent": 21, "fourth": "Li", "fourth_percent": 5, "nitrogen": 0}, "nominal_atomic_percent": {"Al": 27.88, "B": 8.48, "Li": 2.02, "O": 59.6, "Si": 2.02}, "method": "One cell of this glass, which learned potentials quenched from the melt and DFT then relaxed. One cell's values scatter about the glass's. Springs kept the hot anions from pairing. So fast a quench leaves more disorder than a real glass has, and the composition may really crystallise or unmix. VASP then calculated the cells in r²SCAN+rVV10 at one k-point, without spin. A cell counts as relaxed if no force is over 0.15 eV/Å. A learned potential proposes how the ions follow a strain or a field, and directions in which it slides are pinned. That can leave one cell's modulus a fifth too high. The moduli are Voigt's averages, an upper bound. Neighbours are counted within 1.32 times the cation's usual distance to its three nearest anions, and their means are over the cations. The mean bond length averages each kind of bond's median. The formation energy is from the elements' crystals and molecules, whose runs had their own cutoff and k-meshes, with no correction. The electrons' responses are plain r²SCAN's. The spectrum is of independent electrons on a finer mesh, with the empty bands raised by HSE06's shift. Tauc's line is fitted where α is 30,000 to 200,000 per cm, and no gap is given where it ends well below the cells' lowest transitions. The index is at 633 nm, from ε∞ in a finite field, with that spectrum's dispersion.", "check_against_measurements": {"summary": "Against measurements on dense films and bulk glasses of oxides and oxynitrides, this method's mean error, and its root-mean-square error in a change, were: density 1% low and 5% (45 cases); Young's modulus 18% low and 21% (29 cases); index 1% high and 3% (34 cases); dielectric constant κ 3% low and 37% (76 cases); Tauc gap 13% low and 23% (31 cases, and 1 with no value). Over amorphous materials of all sorts, they were 1% high and 2% for 50 bond lengths, and 1% high and 13% for 53 coordination numbers. No formation energy or thermal conductivity was compared.", "properties": {"density": {"bar": "met", "least_change_taken_as_resolved": "12%"}, "Young's modulus": {"bar": "missed, with an error in a change of 21% (23% among films), against a bar of 11% and 64% for predicting no change", "least_change_taken_as_resolved": "26%"}, "refractive index": {"bar": "missed, with an error in a change of 4.1% among films, against a bar of 3.5% and 19% for predicting no change", "least_change_taken_as_resolved": "7%"}, "dielectric constant κ": {"bar": "missed, with an error in a change of 37% (45% among films), against a bar of 15% and 90% for predicting no change", "least_change_taken_as_resolved": "57%"}, "Tauc gap": {"bar": "missed, with an error in a change of 23%, against a bar of 9% and 39% for predicting no change", "least_change_taken_as_resolved": "26%"}, "mean bond length": {"bar": "missed, with an error in a change of 2.7% among films, against a bar of 2% and 22% for predicting no change", "least_change_taken_as_resolved": "4%"}, "mean coordination number": {"bar": "missed, with an error in a change of 13% (15% among films), against a bar of 10% and 69% for predicting no change", "least_change_taken_as_resolved": "17%"}}}, "atoms_in_the_cell": {"Al": 28, "B": 8, "Li": 2, "O": 59, "Si": 2}, "density_g_per_cm3": 2.842, "youngs_modulus_gpa": 140.23, "mean_coordination": 4.225, "mean_bond_length_angstrom": 1.747, "formation_energy_ev_per_atom": -3.01, "static_dielectric_constant": 7.019, "refractive_index": 1.625, "tauc_gap_ev": 5.959, "bulk_modulus_gpa": 99.982, "shear_modulus_gpa": 55.373, "electronic_dielectric_constant": 2.605, "hse06_gap_between_levels_at_gamma_ev": 5.561, "failures": [], "structure_from_the_learned_potential": {"cubic_cell_side_angstrom": 10.292, "positions_angstrom": {"Al": [[6.99, 10.258, 9.462], [8.668, 1.629, 4.041], [5.279, 4.413, 0.84], [6.774, 8.694, 2.639], [1.386, 2.68, 4.646], [7.032, 7.614, 7.879], [0.383, 10.023, 4.27], [9.334, 10.187, 1.284], [7.985, 4.976, 9.813], [8.235, 7.168, 4.825], [0.306, 0.672, 6.935], [3.006, 8.221, 3.555], [4.314, 2.652, 4.658], [5.421, 9.709, 5.603], [3.056, 2.398, 1.94], [9.458, 4.654, 4.772], [6.958, 3.549, 3.426], [5.504, 6.343, 2.585], [4.49, 8.634, 8.339], [1.245, 1.827, 9.806], [3.402, 3.621, 9.267], [2.917, 5.929, 7.233], [4.75, 8.952, 0.819], [2.776, 9.002, 6.295], [3.299, 6.501, 10.254], [1.953, 9.867, 1.574], [5.719, 0.771, 3.344], [3.195, 1.469, 7.237]], "B": [[8.696, 2.084, 0.203], [5.439, 5.616, 8.576], [0.258, 7.327, 4.084], [1.142, 5.028, 9.217], [9.411, 8.348, 7.325], [8.0, 7.813, 0.364], [3.68, 5.429, 4.392], [9.415, 6.184, 8.394]], "Li": [[0.403, 3.619, 7.282], [0.948, 7.964, 9.73]], "O": [[1.79, 9.825, 3.308], [9.569, 2.001, 7.566], [5.722, 5.299, 7.177], [1.64, 3.596, 9.679], [4.363, 1.895, 2.989], [5.879, 8.704, 7.02], [5.606, 7.01, 8.772], [1.624, 6.066, 10.063], [8.064, 6.057, 8.25], [3.094, 7.658, 7.373], [9.684, 6.238, 4.091], [8.701, 3.475, 3.772], [3.841, 4.215, 3.829], [8.329, 7.892, 6.534], [7.148, 0.897, 8.055], [3.315, 8.732, 1.878], [9.662, 9.603, 7.581], [0.51, 9.371, 0.715], [8.218, 8.709, 1.452], [6.522, 9.573, 4.18], [6.964, 7.106, 3.62], [1.699, 2.714, 2.958], [5.356, 9.698, 9.588], [5.822, 7.675, 1.493], [8.192, 6.493, 0.473], [2.369, 1.138, 0.77], [3.92, 5.358, 8.809], [6.146, 4.797, 9.61], [6.034, 3.73, 4.98], [8.171, 3.301, 0.079], [5.171, 1.124, 5.163], [4.098, 6.592, 3.672], [3.873, 8.928, 4.931], [3.767, 10.094, 7.285], [9.738, 8.431, 4.353], [1.259, 9.714, 5.945], [3.239, 5.532, 5.646], [4.059, 2.655, 8.077], [7.949, 5.377, 5.58], [2.819, 2.234, 5.638], [7.737, 8.513, 9.419], [9.909, 5.108, 9.114], [7.983, 0.855, 0.369], [4.266, 5.781, 1.192], [0.158, 1.369, 5.048], [1.559, 5.065, 7.854], [1.564, 7.267, 3.946], [5.723, 10.049, 1.893], [1.605, 1.239, 8.125], [7.96, 1.296, 5.601], [10.021, 1.732, 0.361], [6.288, 4.675, 2.264], [9.436, 0.404, 2.982], [7.471, 3.378, 7.219], [3.523, 8.167, 9.845], [10.099, 7.318, 8.036], [0.537, 3.973, 5.472], [7.083, 1.855, 3.086], [4.037, 3.223, 0.599]], "Si": [[6.747, 4.445, 6.281], [8.011, 1.833, 7.103]]}}, "structure_relaxed_by_dft": {"cubic_cell_side_angstrom": 10.274, "positions_angstrom": {"Al": [[6.962, 10.244, 9.446], [8.65, 1.629, 4.036], [5.281, 4.393, 0.845], [6.766, 8.681, 2.628], [1.372, 2.681, 4.642], [7.023, 7.613, 7.867], [0.388, 10.013, 4.259], [9.321, 10.18, 1.278], [7.973, 4.964, 9.796], [8.219, 7.168, 4.812], [0.311, 0.667, 6.928], [3.01, 8.208, 3.545], [4.301, 2.648, 4.644], [5.419, 9.694, 5.595], [3.042, 2.4, 1.937], [9.439, 4.651, 4.762], [6.952, 3.546, 3.417], [5.5, 6.335, 2.572], [4.478, 8.614, 8.32], [1.235, 1.809, 9.788], [3.405, 3.602, 9.246], [2.923, 5.905, 7.218], [4.739, 8.931, 0.809], [2.771, 8.976, 6.279], [3.279, 6.484, 10.254], [1.955, 9.844, 1.565], [5.705, 0.767, 3.339], [3.202, 1.464, 7.218]], "B": [[8.663, 2.08, 0.214], [5.42, 5.608, 8.563], [0.264, 7.322, 4.072], [1.137, 5.004, 9.205], [9.404, 8.34, 7.312], [7.992, 7.799, 0.368], [3.675, 5.421, 4.372], [9.4, 6.163, 8.359]], "Li": [[0.379, 3.619, 7.291], [0.947, 7.943, 9.708]], "O": [[1.796, 9.809, 3.297], [9.557, 1.997, 7.571], [5.692, 5.287, 7.161], [1.639, 3.573, 9.659], [4.344, 1.881, 2.981], [5.873, 8.693, 7.005], [5.593, 7.004, 8.748], [1.609, 6.04, 10.063], [8.044, 6.053, 8.228], [3.098, 7.634, 7.351], [9.673, 6.231, 4.091], [8.692, 3.468, 3.762], [3.844, 4.206, 3.805], [8.321, 7.889, 6.514], [7.127, 0.916, 8.054], [3.308, 8.697, 1.865], [9.648, 9.594, 7.589], [0.513, 9.359, 0.702], [8.217, 8.697, 1.458], [6.524, 9.558, 4.174], [6.943, 7.094, 3.609], [1.688, 2.727, 2.955], [5.332, 9.686, 9.568], [5.828, 7.661, 1.467], [8.186, 6.479, 0.47], [2.368, 1.135, 0.769], [3.905, 5.345, 8.801], [6.136, 4.79, 9.592], [6.023, 3.717, 4.971], [8.144, 3.303, 0.11], [5.157, 1.123, 5.157], [4.098, 6.591, 3.665], [3.874, 8.918, 4.919], [3.756, 10.068, 7.273], [9.719, 8.428, 4.334], [1.252, 9.687, 5.931], [3.224, 5.512, 5.626], [4.08, 2.637, 8.062], [7.928, 5.373, 5.562], [2.81, 2.234, 5.627], [7.723, 8.508, 9.401], [9.881, 5.077, 9.08], [7.947, 0.85, 0.378], [4.267, 5.766, 1.193], [0.157, 1.366, 5.048], [1.56, 5.053, 7.839], [1.573, 7.259, 3.948], [5.698, 10.026, 1.892], [1.615, 1.232, 8.112], [7.942, 1.31, 5.596], [9.991, 1.711, 0.361], [6.291, 4.672, 2.259], [9.424, 0.414, 2.977], [7.47, 3.392, 7.218], [3.503, 8.146, 9.819], [10.094, 7.296, 8.009], [0.527, 3.967, 5.476], [7.067, 1.851, 3.082], [4.026, 3.217, 0.601]], "Si": [[6.728, 4.442, 6.27], [7.998, 1.841, 7.1]]}}, "run_times": ["melt and quench on the learned potential PET-MAD-S 1.6 (with VASP's single points, to correct its pressure), 6 runs (99 atoms): 5,505 to 9,036 s each on 4 vCPUs (AMD EPYC).", "r²SCAN+rVV10 relaxation in VASP, 6 runs (99 atoms): 163 to 348 s each on 16 vCPUs (AMD EPYC, Intel Xeon).", "r²SCAN response to a field in VASP, 4 runs (99 atoms): 351 to 936 s each on 16 vCPUs (AMD EPYC, Intel Xeon).", "r²SCAN+rVV10 force constants in VASP, 4 runs (99 atoms): 290 to 483 s each on 16 vCPUs (AMD EPYC, Intel Xeon).", "r²SCAN+rVV10 elastic constants in VASP, with no result: 639 s on 16 vCPUs (Intel Xeon).", "HSE06 levels in VASP, 4 runs (99 atoms): 104 to 148 s each on 16 vCPUs (AMD EPYC).", "r²SCAN optical spectrum in VASP, 4 runs (99 atoms): 251 to 395 s each on 16 vCPUs (AMD EPYC, Intel Xeon).", "r²SCAN+rVV10 elastic constants in VASP, 5 runs (99 atoms): 552 to 1,103 s each on 16 vCPUs (AMD EPYC)."]}